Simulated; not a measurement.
{"reaction": "SnH → Sn + H", "what": "Loss of H from tin monohydride as a radical, in the gas", "about": "Each species is calculated as one uncharged molecule in vacuum, in its lowest form found, whatever its form in a real solid, liquid or vapour. Molecules are chosen to fill series, and some have never been made.", "series": ["Loss of H from MH as a radical, in the gas", "Loss of X from SnX as a radical, in the gas", "Loss of H from SnHₙ as a radical, in the gas"], "method": {"program": "The DFT code, in Gaussian basis sets, with all electrons and scalar relativity (X2C).", "structures": "Shapes, conformers and spins were searched with the learned potential OrbMol-v2. The lowest few of each spin were then relaxed in PBE0-D3(BJ), which also gave the harmonic vibrations. That used x2c-TZVPPall on C and H, and the energies' basis on other atoms.", "energies": "Single points on those structures, each with a search for lower electronic states, in x2c-TZVPPall (quadruple zeta from K on) with added diffuse functions, and with no counterpoise correction. Open shells are unrestricted, and so is a singlet where that lowers it. Each species has the spin that is lowest in ωB97M-V, which is the main method. ωB97M(2) is a double hybrid.", "CCSD(T)": "On restricted Hartree–Fock orbitals, in x2c-TZVPPall, plus MP2's change on going to x2c-QZVPPall with added diffuse functions. Hf to Hg instead have cc-pwCVTZ-PP and cc-pwCVQZ-PP, with core potentials. The valence is correlated, with any shells just under it, and the rest is frozen. It isn't extrapolated to a complete basis.", "thermal_terms": "An ideal gas at 1 bar, of rigid rotors with PBE0-D3(BJ)'s unscaled harmonic vibrations. The entropy of modes under about 100 cm⁻¹ is damped by Grimme's formula. Only one conformer counts, so entropies and free energies of floppy molecules are rough. All the methods share these terms, and the spin–orbit shift.", "charges_and_bond_orders": "Intrinsic charges and spin populations come from the DFT code's own form of intrinsic atomic orbitals, and bond orders are Wiberg–Mayer indices in similar orbitals.", "spin_orbit_coupling": "Only degenerate radicals' first-order lowering is counted, from their PBE0 orbitals, or for a free atom from the DFT code's built-in PBE atom."}, "check_against_measurements": "On 36 measured main-group bond enthalpies (nearly all to H, halogens or alkyls, and none of them to Ga or In), ωB97M-V is off by a mean of 10 kJ/mol (3.1%), and passes the marks that were set beforehand. Its changes between like molecules are 18% off, and 40 of the 40 clear ones have the right sign. The other methods' mean errors are PBE0-D3(BJ) 4.7% on 39, r²SCAN-D4 5.4% on 39, ωB97M(2) 3.3%, CCSD(T) 3.3% on 38. Cases that the two ωB97M functionals were probably fitted to don't count for those.", "check_of_the_search": "Of 139 random reactions that were searched again, with 2.5 times the effort and other random starts, 0 of 263 species and 2 of 32 saddles came out over 4 kJ/mol lower. The largest fall in a barrier was 41 kJ/mol (13%). The reaction enthalpies moved by a mean of 0.1 kJ/mol (0.04%). That leaves out 1 whose repeat hadn't ended.", "doubts": ["SnH has a degenerate ground state, whose spin–orbit lowering (about 13 kJ/mol to first order) is treated only roughly, and may be missed in part or wholly. Every method shares that error.", "Sn has a degenerate ground state, whose spin–orbit lowering (about 31 kJ/mol to first order) is treated only roughly, and may be missed in part or wholly. Every method shares that error."], "products_less_reactants": {"enthalpy_at_298_K_kJ_per_mol": {"ωB97M-V": 237.0, "PBE0-D3(BJ)": 229.0, "r²SCAN-D4": 235.2, "ωB97M(2)": 234.2, "CCSD(T)": 233.7}, "agreement": "The 5 values agree on its sign. They span 8 kJ/mol, or 3% of ωB97M-V's.", "its_parts_kJ_per_mol": {"ωB97M-V electronic energy": 261.3, "spin–orbit shift": -17.8, "PBE0-D3(BJ) zero-point energy": -10.2, "heating to 298 K": 3.7}, "PBE0-D3(BJ)_entropy_at_298_K_J_per_mol_K": 70, "ωB97M-V_Gibbs_energy_at_1_bar_kJ_per_mol": {"298 K": 216, "500 K": 201, "700 K": 185}, "D3(BJ)_dispersion's_part_of_PBE0's_value_kJ_per_mol": 1.1}, "the_broken_bond_in_PBE0-D3(BJ)": {"ligand": "H", "distances_Å": {"Sn–H": 1.779}, "bond_order": 0.98, "relaxed_force_constant_N_per_m": 173, "ligand's_intrinsic_charge_e": -0.16, "ligand's_Bader_charge_e": -0.43, "electronic_energy_to_part_the_unrelaxed_fragments_kJ_per_mol": 253, "their_relaxation_afterwards_kJ_per_mol": {"the rest": 0, "the ligand": 0}}, "ceilings_on_the_rate": {"method": "A rough ceiling, as no path was searched: the equilibrium constant, times the rate at which the two products would rejoin if every collision of hard spheres 5 Å across did so, and at most kT/h. A barrier to rejoining, a change of spin or the need to line up makes the real rate lower, perhaps by powers of ten. It's the forward rate alone, in the high-pressure limit, so a small molecule at a reactor's pressure can be far slower, and a surface far faster. The rates aren't checked against measurements, and an error of 10 kJ/mol changes one 8-fold at 300 °C. The methods share their entropies, whose error can be tenfold too, and isn't in the spread.", "200 °C": {"log10_of_the_rate_per_s": {"ωB97M-V": -11.9, "PBE0-D3(BJ)": -11.0, "r²SCAN-D4": -11.7, "ωB97M(2)": -11.5, "CCSD(T)": -11.5}, "spread_across_methods_in_powers_of_ten": 0.9, "in_ωB97M-V": {"set_by": "the products' parting", "ΔH_kJ_per_mol": 239, "log10_of_the_prefactor_of_exp(−ΔH/RT)_per_s": 14.6}}, "300 °C": {"log10_of_the_rate_per_s": {"ωB97M-V": -7.3, "PBE0-D3(BJ)": -6.5, "r²SCAN-D4": -7.1, "ωB97M(2)": -7.0, "CCSD(T)": -7.0}, "spread_across_methods_in_powers_of_ten": 0.7, "in_ωB97M-V": {"set_by": "the products' parting", "ΔH_kJ_per_mol": 241, "log10_of_the_prefactor_of_exp(−ΔH/RT)_per_s": 14.7}}, "400 °C": {"log10_of_the_rate_per_s": {"ωB97M-V": -4.0, "PBE0-D3(BJ)": -3.4, "r²SCAN-D4": -3.9, "ωB97M(2)": -3.8, "CCSD(T)": -3.8}, "spread_across_methods_in_powers_of_ten": 0.6, "in_ωB97M-V": {"set_by": "the products' parting", "ΔH_kJ_per_mol": 242, "log10_of_the_prefactor_of_exp(−ΔH/RT)_per_s": 14.8}}}, "species": [{"species": "SnH", "name": "tin monohydride", "formula": "HSn", "spin": "doublet", "⟨S²⟩_in_ωB97M-V": 0.753, "spins_tried": ["doublet", "quartet"], "starts_relaxed": {"by the learned potential": 18, "by DFT, until clearly higher": 2}, "in_PBE0-D3(BJ)": {"bonds_to_the_centre": [{"ligand": "H", "count": 1, "distances_Å": {"Sn–H": 1.779}, "bond_order": 0.98, "relaxed_force_constant_N_per_m": 173, "ligand's_intrinsic_charge_e": -0.16}], "centre's_charge_e": {"intrinsic": 0.16, "Bader": 0.43}, "centre's_intrinsic_spin_population": 1.02, "dipole_moment_D": 0.51, "highest_filled_level_eV": -4.98, "orbital_gap_eV": 1.86, "zero_point_energy_kJ_per_mol": 10.2, "entropy_at_298_K_J_per_mol_K": 213, "strongest_harmonic_infrared_bands_[cm⁻¹,km/mol]": [[1713, 435]], "atoms_Å": "Sn 0.000 0.000 0.000; H -0.101 0.952 1.499"}}, {"species": "Sn", "name": "tin atom", "formula": "Sn", "spin": "triplet", "⟨S²⟩_in_ωB97M-V": 2.003, "spins_tried": ["singlet", "triplet"], "electronic_energies_of_other_low_spins_over_this_one_kJ_per_mol": {"broken-symmetry singlet (a mixture of spins, with ⟨S²⟩ = 1.01 in ωB97M-V)": {"ωB97M-V": 21.4, "PBE0-D3(BJ)": 25.5, "r²SCAN-D4": 20.5, "ωB97M(2)": 26.9}}, "in_PBE0-D3(BJ)": {"centre's_intrinsic_spin_population": 2.0, "dipole_moment_D": 0.0, "highest_filled_level_eV": -5.04, "orbital_gap_eV": 1.82, "zero_point_energy_kJ_per_mol": 0.0, "entropy_at_298_K_J_per_mol_K": 168, "atoms_Å": "Sn 0.000 0.000 0.000"}}, {"species": "H", "name": "hydrogen atom", "formula": "H", "smiles": "[H]", "spin": "doublet", "⟨S²⟩_in_ωB97M-V": 0.75}], "run_times": ["search over shapes, conformers and spins, with the learned potential OrbMol-v2 (2 atoms): 11 s on 4 vCPUs (AMD EPYC).", "PBE0-D3(BJ) relaxations and vibrations, in the DFT code, 3 runs (1 to 2 atoms): 4 to 33 s each on 4 vCPUs (AMD EPYC, Intel Xeon).", "single points in four functionals, with PBE0's charges and bond orders, in the DFT code, 4 runs (1 to 2 atoms): 7 to 30 s each on 4 vCPUs (AMD EPYC, Intel Xeon).", "PBE0 single points without and with spin–orbit coupling, in the DFT code, 3 runs (1 to 2 atoms): 3 to 10 s each on 4 vCPUs (AMD EPYC).", "CCSD(T) in a triple-zeta basis, and MP2 in a quadruple-zeta one, in the DFT code, 3 runs (1 to 2 atoms): 2 to 10 s each on 4 vCPUs (AMD EPYC).", "PBE0-D3(BJ) single points of the two unrelaxed fragments, in the DFT code (1 atoms): 6 s on 4 vCPUs (AMD EPYC)."]}